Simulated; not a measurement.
{"formula": "GeH2I2", "space_group": "C2/m", "property": "relaxed structure and formation energy", "method": {"name": "r²SCAN+rVV10", "program": "dft", "known_error": "On layered crystals in our tests, it missed measured formation enthalpies by 0.08 eV per atom and volumes by 1.9% on average. Its competing phases and elements may have used any of our builds. Put on one zero, their energies agreed within 0.13 meV per atom in nine of ten, but about one magnetic run in fifty ended in another state."}, "notes": ["A learned potential took the relaxation's first steps, and DFT finished it. No distortion of lower symmetry was looked for, except any that an order of spins or orbitals brings, so the crystal may be unstable against one.", "The values with spin–orbit coupling rest on a further run, with no atom moved. All the others leave it out.", "The hull is built from a list of measured and predicted phases of these elements, in the same method. Most of those were relaxed by a learned potential and then loosely by DFT, which in a few left the potential's cell as it was.", "The formation energy leaves out zero-point energy, which matters with so much hydrogen.", "Our list of phases has no other structure of this formula, so none was compared.", "The gap in r²SCAN+rVV10 is typically 20 to 30% too narrow, by our tests.", "With spin–orbit coupling a gap in r²SCAN+rVV10 is usually too narrow, so it needn't be nearer the real one than the gap without."], "values": {"formation_energy_eV_per_atom": -0.168, "energy_above_hull_meV_per_atom": 19, "cohesive_energy_eV_per_atom": 2.5, "band_gap_eV": 2.37, "gap_is_direct": false, "least_direct_gap_eV": 2.74, "density_g_per_cm3": 3.91, "volume_Å3_per_atom": 27.92, "magnetic_order": "none", "formation_energy_with_spin_orbit_eV_per_atom": -0.16, "band_gap_with_spin_orbit_eV": 2.25, "least_direct_gap_with_spin_orbit_eV": 2.55, "dimensions_of_bonding": 2, "is_polar": false, "nearest_neighbours_Å": {"H–H": 0.74, "Ge–I": 3.0}, "neighbours": {"Ge": "6 I at 3.00 Å [GeI₆ octahedron]", "H": "1 H at 0.74 Å", "I": "3 Ge at 3.00 Å"}, "lowest_mixture_of_other_formulas": [{"formula": "GeI2", "space_group": "P-3m1", "share_of_atoms": 0.6, "formation_energy_eV_per_atom": -0.309}, {"formula": "H2", "space_group": "I4/mmm", "share_of_atoms": 0.4, "formation_energy_eV_per_atom": -0.004, "structure_is_from": "the Materials Project"}], "energy_above_that_mixture_meV_per_atom": 19}, "structure": {"cell": {"a": 7.305, "b": 4.223, "c": 9.049, "beta": 90.18}, "sites": [["Ge", "2a", 0, 0, 0], ["H", "4i", 0.0345, 0, 0.5304], ["I", "4i", 0.3329, 0, 0.8066]], "relaxed_in": "r²SCAN+rVV10", "before_relaxation": {"source": "a calculated one from the Alexandria database", "space_group": "C2/m", "cell": {"a": 7.4, "b": 4.276, "c": 9.594, "beta": 92.3}, "sites": [["Ge", "2a", 0, 0, 0], ["H", "4i", 0.0275, 0, 0.5338], ["I", "4i", 0.3239, 0, 0.8172]]}}, "notes_on_the_results": {"notes": ["Through its 6 I, Ge shares edges with 6 Ge.", "The strongest bonds, judged by their lengths, form layers and separate H₂ groups, and the shortest contact between those is H–I at 3.31 Å.", "The formation energy is relative to diamond Ge, H₂ molecules and solid I₂.", "No moments survive from a start with parallel spins.", "The band gap is indirect, from a point near k = (0, 0.18, 0) to Γ. At their nearest, the two edges' k-points lie 0.26 Å⁻¹ apart. The least direct gap lies at a point near k = (0, 0.05, 0). Here k is in the reciprocal axes of the conventional cell."]}, "run_times": {"relaxation_and_ground_state": ["The learned potential PET-MAD, first guess at the structure, which DFT may not use (5 atoms): 14 s on 4 vCPUs (AMD EPYC).", "r²SCAN+rVV10 single point, 2 runs (5 atoms): 7 s (50 k-points) and 17 s (64 k-points, spin-polarised) on 4 vCPUs (Intel Xeon).", "r²SCAN+rVV10 relaxation (5 atoms, 64 k-points, 11 steps): 26 s on 4 vCPUs (Intel Xeon).", "r²SCAN+rVV10 relaxation (5 atoms, 288 k-points, 2 steps): 3 s on 16 vCPUs (AMD EPYC).", "r²SCAN+rVV10 single point with band energies, 5 runs (5 atoms, 64 k-points): from 5 s (bands at 15 k-points) to 12 s (bands at 126 k-points) on 4 vCPUs (Intel Xeon), summing to 40 s.", "r²SCAN+rVV10+SOC single point with band energies (5 atoms, 50 k-points, bands at 14 k-points): 9 s on 4 vCPUs (Intel Xeon).", "r²SCAN+rVV10+SOC single point with band energies (5 atoms, 50 k-points, with a search for the band edges over many further k-points): 6 s on 16 vCPUs (Intel Xeon).", "Together these used 9.9 vCPU-minutes."]}}